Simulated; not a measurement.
{"formula": "Sb2Te3", "space_group": "C2/m", "property": "relaxed structure and formation energy", "method": {"name": "r²SCAN+rVV10", "program": "dft", "known_error": "On compounds with a large volume per atom in our tests, it missed measured formation enthalpies by 0.06 eV per atom and volumes by 1.7% on average. Its competing phases and elements may have used any of our builds. Put on one zero, their energies agreed within 0.13 meV per atom in nine of ten, but about one magnetic run in fifty ended in another state."}, "notes": ["DFT took every step of the relaxation. No distortion of lower symmetry was looked for, except any that an order of spins or orbitals brings, so the crystal may be unstable against one.", "The values with spin–orbit coupling rest on a further run, with no atom moved. All the others leave it out.", "The hull is built from a list of measured and predicted phases of these elements, in the same method. Most of those were relaxed by a learned potential and then loosely by DFT, which in a few left the potential's cell as it was.", "The states at the Fermi level are averaged over about 0.1 eV.", "A label such as Sb1 counts that element's sites, in the structure's order.", "The formation energy is relative to rhombohedral Sb and trigonal Te."], "caution": "Some of these results are doubtful; see the notes after them.", "values": {"formation_energy_eV_per_atom": -0.05, "energy_above_hull_meV_per_atom": 78, "cohesive_energy_eV_per_atom": 2.67, "band_gap_eV": 0.0, "states_at_fermi_level_per_eV_per_atom": 0.28, "unenhanced_sommerfeld_coefficient_mJ_per_K2_per_mol_of_atoms": 0.65, "density_g_per_cm3": 6.55, "volume_Å3_per_atom": 31.77, "magnetic_order": "none", "formation_energy_with_spin_orbit_eV_per_atom": -0.046, "band_gap_with_spin_orbit_eV": 0.0, "states_at_fermi_level_with_spin_orbit_per_eV_per_atom": 0.29, "dimensions_of_bonding": 3, "is_polar": false, "nearest_neighbours_Å": {"Sb–Te": 2.97}, "neighbours": {"Sb1": "4 Te (2 at 2.97 and 2 at 3.23 Å) and 2 Sb at 3.16 Å", "Sb2": "6 Te (2 at 3.02, 1 at 3.15 and 3 at 3.16 Å) [SbTe₆ octahedron, angles 86 to 92°]", "Te1": "4 Sb (2 at 3.02, 1 at 3.15 and 1 at 3.16 Å)", "Te2": "4 Sb (2 at 3.16 and 2 at 3.23 Å) and 2 Te at 3.19 Å", "Te3": "2 Sb at 2.97 Å and 2 Te at 3.19 Å"}, "lowest_mixture_of_other_formulas": [{"formula": "Sb8Te9", "space_group": "R-3m", "share_of_atoms": 0.85, "formation_energy_eV_per_atom": -0.115}, {"formula": "Te", "share_of_atoms": 0.15}], "energy_above_that_mixture_meV_per_atom": 48, "lower_form_from_a_second_start": {"space_group": "C2/m", "cell": {"a": 23.197, "b": 4.339, "c": 6.518, "beta": 101.73}, "sites": [["Sb", "4i", -0.0099, 0, 0.2169], ["Sb", "4i", 0.183, 0, 0.3078], ["Te", "4i", 0.2282, 0, 0.7461], ["Te", "4i", 0.407, 0, 0.6208], ["Te", "4i", 0.402, 0, 0.1169]]}}, "measured": ["Measured on Sb2Te3 (tetradymite, R-3m): band gap 0.3 eV (298 K).", "Measured on Sb2Te3 (rhombohedral, R-3m): band gap 0.3 eV.", "Measured on Sb2Te3 (phase not stated): band gap 0.3 eV (thermal gap, slowly crystallized samples; zero gap also reported).", "Measured on Sb2Te3 (R-3m): cohesive energy 2.53 eV per atom (heats of formation).", "Measured on Sb2Te3 (R-3m): density 6.29 g/cm³ (solid at its melting point).", "Measured on Sb2Te3 (rhombohedral, R-3m): density 6.5 g/cm³.", "Measured on Sb2Te3 (R-3m): formation enthalpy -58.9 kJ/mol, or -0.122 eV per atom (at 298 K, by electromotive force measurements).", "Measured on Sb2Te3 (rhombohedral, R-3m): formation enthalpy -56.5 kJ/mol, or -0.117 eV/atom (298 K).", "Measured on Sb2Te3 (rhombohedral, R-3m): formation enthalpy -56.5 kJ/mol (298 K).", "Measured on Sb2Te3 (R-3m): volume 31.97 Å³/atom (302 K, diffraction).", "Measured on Sb2Te3 (R-3m): volume 31.24 Å³/atom (diffraction)."], "structure": {"cell": {"a": 23.484, "b": 4.287, "c": 6.31, "beta": 90.14}, "sites": [["Sb", "4i", 0.0019, 0, 0.25], ["Sb", "4i", 0.2037, 0, 0.2498], ["Te", "4i", 0.2059, 0, 0.7501], ["Te", "4i", 0.395, 0, 0.7491], ["Te", "4i", 0.4146, 0, 0.2492]], "relaxed_in": "r²SCAN+rVV10", "before_relaxation": {"source": "a calculated one from the Alexandria database", "space_group": "C2/m", "cell": {"a": 23.649, "b": 4.382, "c": 6.343, "beta": 91.09}, "sites": [["Sb", "4i", 0.0032, 0, 0.2492], ["Sb", "4i", 0.2046, 0, 0.251], ["Te", "4i", 0.2063, 0, 0.7395], ["Te", "4i", 0.3956, 0, 0.7458], ["Te", "4i", 0.4162, 0, 0.2476]]}}, "notes_on_the_results": {"notes": ["The crystal's structure is within 0.1 Å of space group Cmcm.", "Through its 4 Te, Sb1 shares edges with 3 Sb, and corners with 2 Sb (Sb–Te–Sb 179°). Through its 6 Te, Sb2 shares edges with 7 Sb, and corners with 4 Sb (Sb–Te–Sb 178 to 179°).", "Started from a learned potential's guess instead, DFT relaxes the crystal into another form, with space group C2/m and 32.12 Å³ per atom, which is 7 meV per atom lower.", "Neighbours in that form: Sb1 has 1 Sb at 2.96 Å and 4 Te (2 at 2.96 and 2 at 3.24 Å) [SbTe₄, flat, with angles of 84, 91, 94 and 173°]. Sb2 has 5 Te (1 at 2.84, 2 at 3.06 and 2 at 3.11 Å) [SbTe₅ square pyramid]. Te1 has 3 Sb (1 at 2.84 and 2 at 3.06 Å). Te2 has 4 Sb (2 at 3.11 and 2 at 3.24 Å) and 2 Te at 3.26 Å. Te3 has 2 Sb at 2.96 Å (94° apart) and 2 Te at 3.26 Å.", "In that form the strongest bonds, judged by their lengths, form layers, and the shortest contact between those is Te–Te at 3.26 Å.", "The other values and the later notes are of the crystal, and not of that form.", "The crystal lies 78 meV per atom above another structure of this formula, a measured one (COD 9007590) in space group R-3m, whose strongest bonds, judged by their lengths, form layers. That structure has a formation energy of −0.128 eV per atom and 34.2 Å³ per atom, and is listed with 5 atoms in its primitive cell. On its own mesh of k-points, that structure's gap is 0.6 eV in r²SCAN+rVV10 (a full calculation, which looks between those k-points, may find it up to 1 eV narrower, or closed).", "No moments survive from a start with parallel spins."]}, "run_times": {"relaxation_and_ground_state": ["The learned potential PET-MAD, first guess at the structure, which DFT may not use (10 atoms): 14 s on 4 vCPUs (Intel Xeon).", "r²SCAN+rVV10 single point, 2 runs (10 atoms, 36 k-points, spin-polarised): 20 to 34 s each on 4 vCPUs (AMD EPYC).", "r²SCAN+rVV10 single point, 4 runs (10 atoms, 120 k-points, light settings): from 9 s to 17 s (spin-polarised) on 16 vCPUs (AMD EPYC), summing to 49 s.", "r²SCAN+rVV10 relaxation, 6 runs (10 atoms): from 11 s (48 k-points, 8 steps) to 38 s (336 k-points, 7 steps) on 16 vCPUs (AMD EPYC), summing to 2.4 min.", "r²SCAN+rVV10 single point with band energies (10 atoms, 160 k-points, bands at 204 k-points): 19 s on 16 vCPUs (AMD EPYC).", "r²SCAN+rVV10 single point with density of states (10 atoms, 64 k-points, 512-point k-mesh for the density of states): 19 s on 16 vCPUs (AMD EPYC).", "r²SCAN+rVV10+SOC single point with density of states (10 atoms, 64 k-points, 512-point k-mesh for the density of states): 44 s on 16 vCPUs (AMD EPYC).", "Together these used 77 vCPU-minutes."]}}